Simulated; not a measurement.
{"formula": "RuIrCuSi", "space_group": "F-43m", "property": "plasma frequency and Fermi velocity", "method": {"name": "r²SCAN", "program": "The DFT code and BoltzTraP2 26.3.1", "known_error": "In our tests on 28 metals, its plasma frequencies missed the measured ones by 13% in the median and were mostly too high, most of all in the magnets Fe and FeSn, at 1.7 and 2.6 times the measured."}, "notes": ["BoltzTraP2 interpolated the bands from 145 irreducible k-points. The sums over the Fermi surface are at 300 K, without spin–orbit coupling. The plasma frequency is Drude's, unscreened. All electrons are taken to have one mean free path λ, which isn't calculated. Correlations that make electrons heavier are left out."], "structure": {"cell": {"a": 5.856}, "sites": [["Ru", "4a", 0, 0, 0], ["Ir", "4b", 0.5, 0.5, 0.5], ["Cu", "4c", 0.25, 0.25, 0.25], ["Si", "4d", 0.75, 0.75, 0.75]], "relaxed_in": "r²SCAN", "starting_structure": "a calculated one from the Alexandria database"}, "values": {"plasma_frequency_eV": 6.0, "rms_fermi_velocity_1e5_m_per_s": 3.88, "resistivity_times_mean_free_path_1e-16_ohm_m2": 6.4}, "ground_state": {"method": "r²SCAN", "program": "dft", "energy_above_hull_meV_per_atom": 84, "magnetic_order": "none"}, "notes_on_the_results": {"notes": ["On their own k-mesh, these sums have 1.15 states per eV and atom at the Fermi level."]}, "run_times": {"this_property": ["r²SCAN single point with band energies, 3 runs (4 atoms, 1,024 k-points): from 10 s (bands at 56 k-points) to 21 s (bands at 320 k-points) on 4 vCPUs (Intel Xeon), summing to 42 s.", "BoltzTraP2, band interpolation and Boltzmann transport, 2 runs (4 atoms, 6 bands): 12 s (56 irreducible k-points) and 12 s (145 irreducible k-points) on 4 vCPUs (AMD EPYC).", "Together these used 4.4 vCPU-minutes."]}}